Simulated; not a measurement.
{"formula": "C15H13ClN4O2", "space_group": "P-1", "property": "Bader charges", "method": {"name": "r²SCAN+rVV10, with Bader's analysis of the density", "program": "our DFT code", "known_error": "In our tests on over 100 crystals, our DFT code's and VASP's mean charges of an element differed by 0.01 e in the median, and by about 0.3 e at most, in perchlorates, where our DFT code's match a calculation with all the electrons."}, "notes": ["Sites are numbered by element in the order of the structure's list, and are given only where an element's atoms differ by 0.05 e or more.", "A Bader charge is not an oxidation state: in a salt it's usually smaller, and in an alloy it also counts how the atoms share the space.", "Our own script averages the atoms' charges, and gives any maximum of the density on a bond between two like atoms of a non-metal or metalloid to those atoms.", "The remaining notes are on the crystal's structure and ground state.", "In a crystal of molecules, the gap in r²SCAN+rVV10 was typically 35 to 45% narrower than by G₀W₀ in our tests."], "values": {"mean_charges_e": {"C": 0.35, "H": 0.2, "O": -1.22, "N": -1.32, "Cl": -0.24}, "charges_of_unlike_sites_e": {"C1": 0.05, "C2": -0.01, "C3": 1.44, "C4": 0.04, "C5": 0.12, "C6": 0.02, "C7": -0.03, "C8": 0.15, "C9": -0.02, "C10": 1.2, "C11": 0.02, "C12": -0.02, "C13": 0.92, "C14": 0.93, "C15": 0.5, "H1": 0.53, "H2": 0.02, "H3": 0.02, "H4": 0.09, "H5": 0.1, "H6": 0.09, "H7": 0.01, "H8": 0.03, "H9": 0.08, "H10": 0.54, "H11": 0.62, "H12": 0.5, "H13": 0.02, "O1": -1.25, "O2": -1.19, "N1": -1.35, "N2": -1.31, "N3": -1.34, "N4": -1.29}, "mean_basin_volumes_Å3": {"C": 9.4, "H": 5.2, "O": 15.7, "N": 18.3, "Cl": 30.9}}, "structure": {"cell": {"a": 6.639, "b": 10.067, "c": 11.047, "alpha": 90.99, "beta": 84.62, "gamma": 79.23}, "sites": [["C", "2i", -0.0072, 0.3819, 0.3116], ["C", "2i", 0.0388, 0.5084, 0.7749], ["C", "2i", 0.0798, 0.8297, 0.6018], ["C", "2i", 0.0844, 0.296, 0.9324], ["C", "2i", 0.1258, 0.7191, 0.6811], ["C", "2i", 0.111, 0.6282, 0.0763], ["C", "2i", 0.1328, 0.5223, 0.1553], ["C", "2i", 0.1513, 0.3771, 0.3883], ["C", "2i", 0.2346, 0.434, 0.7889], ["C", "2i", 0.2059, 0.2639, 0.4619], ["C", "2i", 0.2578, 0.3276, 0.8676], ["C", "2i", 0.2596, 0.8938, 0.2373], ["C", "2i", 0.255, 0.4855, 0.4], ["C", "2i", 0.2884, 0.7221, 0.754], ["C", "2i", 0.4074, 0.9907, 0.2416], ["H", "2i", 0.1294, 0.08, 0.5098], ["H", "2i", 0.1243, 0.9245, 0.3026], ["H", "2i", 0.207, 0.8904, 0.1467], ["H", "2i", 0.2428, 0.6518, 0.0214], ["H", "2i", 0.2837, 0.4603, 0.1609], ["H", "2i", 0.3691, 0.4561, 0.7358], ["H", "2i", 0.3323, 0.7914, 0.2586], ["H", "2i", 0.3307, 0.0942, 0.2264], ["H", "2i", 0.4084, 0.2689, 0.8787], ["H", "2i", 0.4099, 0.1624, 0.5743], ["H", "2i", 0.4101, 0.9593, 0.6398], ["H", "2i", 0.454, 0.3202, 0.5289], ["H", "2i", 0.4641, 0.0353, 0.8299], ["O", "2i", 0.1772, 0.9238, 0.5906], ["O", "2i", 0.5162, 0.0144, 0.6413], ["N", "2i", 0.089, 0.167, 0.4625], ["N", "2i", 0.3402, 0.5735, 0.4175], ["N", "2i", 0.3628, 0.2495, 0.5282], ["N", "2i", 0.4238, 0.7251, 0.8125], ["Cl", "2i", 0.1132, 0.1584, 0.0251]], "relaxed_in": "r²SCAN+rVV10", "starting_structure": "a measured one from the Crystallography Open Database"}, "ground_state": {"method": "r²SCAN+rVV10", "program": "our DFT code", "energy_above_hull_meV_per_atom": 257, "magnetic_order": "none"}, "notes_on_the_results": {"notes": ["The basins leave out 5% of the cell, where the density is under 0.001 electrons per bohr³.", "The remaining notes are on the crystal's structure and ground state.", "Its volume ends 8% smaller than in the measured structure from which it began. The calculation leaves out thermal and zero-point expansion."]}, "run_times": {"this_property": ["Our DFT code, r²SCAN+rVV10 single point with Bader charges (70 atoms, 60 k-points): 57 s on 16 vCPUs (Intel Xeon)."]}}